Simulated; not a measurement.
{"formula": "Ag2MgP2S6", "space_group": "C2/c", "property": "electronic permittivity and Born charges", "method": {"name": "HSE06 perturbation theory, with the ions held, on the structure from r²SCAN", "program": "dft", "known_error": "In our tests of HSE06 on 19 crystals without moments, the electronic permittivity was typically 2% from the measured one, and at worst 35% too low."}, "notes": ["The indices and the reflectance, at normal incidence, hold well below the gap and above the vibrations, and the polarisability is by Clausius and Mossotti's relation. A single permittivity is a mean over directions, and the single index and the reflectance follow from the mean electronic permittivity. The principal indices are listed lowest first, and the birefringence is their spread.", "Tensors have x along a and y in the plane of a and b, and a Born tensor is that of the atom at its site's listed position, with a row for each direction of the field. An element's sites are numbered in the structure's order.", "The structure's stability wasn't tested in HSE06.", "The remaining notes are on the crystal's structure and ground state.", "r²SCAN puts Cu's and Ag's filled d levels too high, so such a compound's gap is typically 0.6 to 1.1 eV too narrow, and can close."], "caution": "The crystal's structure or ground state is in some doubt; see the notes after the results.", "structure": {"cell": {"a": 6.351, "b": 10.988, "c": 13.746, "beta": 98.8}, "sites": [["Ag", "8f", 0.0402, 0.0835, 0.3619], ["Mg", "4e", 0, 0.4183, 0.25], ["P", "8f", 0.0295, 0.2495, 0.8327], ["S", "8f", 0.0663, 0.4149, 0.6234], ["S", "8f", 0.1478, 0.1115, 0.622], ["S", "8f", 0.1526, 0.2775, 0.1253]], "relaxed_in": "r²SCAN", "starting_structure": "a calculated one from the Materials Project"}, "values": {"electronic_permittivity": 5.22, "refractive_index": 2.29, "principal_refractive_indices": [2.002, 2.413, 2.415], "birefringence": 0.413, "reflectance_below_the_gap": 0.153, "electronic_polarisability_Å3_per_formula_unit": 33.1, "electronic_permittivity_tensor": [[5.83, 0, -0.01], [0, 5.82, 0], [-0.01, 0, 4.01]], "born_charges_e": [{"site": "Ag", "mean": 0.92, "tensor": [[1.04, -0.12, -0.03], [0.11, 1.04, 0.03], [0, 0.02, 0.67]]}, {"site": "Mg", "mean": 2.22, "tensor": [[2.58, 0, 0], [0, 2.62, 0], [0.03, 0, 1.47]]}, {"site": "P", "mean": 2.12, "tensor": [[2.63, -0.43, 0.02], [0.43, 2.6, -0.05], [-0.04, -0.06, 1.13]]}, {"site": "S1", "mean": -1.37, "tensor": [[-1.22, -0.44, 0.29], [-0.2, -2.09, 0.06], [0.14, 0.17, -0.79]]}, {"site": "S2", "mean": -1.42, "tensor": [[-1.59, 0.43, -0.06], [0.63, -1.71, -0.35], [0.1, -0.26, -0.95]]}, {"site": "S3", "mean": -1.36, "tensor": [[-2.15, 0.33, -0.22], [0.09, -1.15, -0.22], [-0.22, -0.05, -0.79]]}]}, "ground_state": {"method": "r²SCAN", "program": "dft", "energy_above_hull_meV_per_atom": 0, "magnetic_order": "none"}, "notes_on_the_results": {"notes": ["The DFT code puts the error of ε∞ from its k-points at 0.1, or 1.9% of its mean, which is within the 5% that we allow.", "Light that passes straight through the layers has indices of 2.413 and 2.415, which differ by 0.002.", "The remaining notes are on the crystal's structure and ground state.", "The crystal's relaxation moved far from the starting structure."]}, "run_times": {"this_property": ["HSE06 single point (22 atoms, 9 k-points): 19 s on 16 vCPUs (Intel Xeon).", "HSE06 DFPT permittivity and Born charges with their ground state (22 atoms, 9 k-points, 72-point k-mesh for the field's response in a reduced basis, 4-point k-mesh for the exact exchange in that response): 64 min on 32 vCPUs (Intel Xeon).", "Together these used 34 vCPU-hours."]}}